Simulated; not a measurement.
{"series": "A free film of a compound in the phase polar orthorhombic (Pca2₁) with (010) faces, 6 layers of cations thick, at its crystal's own lattice, with 4 × (H2O taken up) on each face of the cell", "what_changes": "the compound", "about": "These values are gathered from the members' own records, and the series may have further members that aren't given here. A pair of members is compared in the methods that have both. The methods disagree on it if two put it in opposite orders, each by more than any stated margin, and it's otherwise too close to tell if one is within that margin. Signs are counted likewise. A percentage is null where the mean size is within the margin. Agreement between methods doesn't show that they're right.", "quantities": [{"quantity": "the mean surface energy of its two faces, against free H2O at 0 K, in J/m²", "methods_and_checks": ["Single points, in VASP unless another code is named, on r²SCAN+rVV10 structures that the learned potential PET-MAD searched, at 0 K with static nuclei. One-shot HSE06 is HSE06's energy and levels on r²SCAN+rVV10's orbitals, without self-consistency. r²SCAN+rVV10's adsorption energies of water, with no vibrations, against 10 heats measured on oxides' powders: 39% off on average (our mark is 25%), and 10 are too large in size; the changes between them are 59% off (mark 50%), and 26 of 33 go the right way. This missed our marks. r²SCAN+rVV10's adsorption energies of water and ammonia, with no vibrations, against 6 from thermal desorption off single faces of TiO2 and MgO: 24% off on average (our mark is 25%), and 5 are too large in size; the changes between them are 40% off (mark 50%), and 6 of 6 go the right way. This met our marks. r²SCAN+rVV10's surface energies with water, against 7 measured on powders: 62% off on average (our mark is 25%), and 0 are too large in size; the changes between them are 92% off (mark 50%), and 13 of 17 go the right way. This missed our marks. A search with twice the effort, from another seed, found a lower form, by over 0.02 J/m², in 3 of 34 films with an ending or moved ions that keep their phase. The largest gain was 0.09 J/m², or 8% of their mean surface energy. The records give the forms so found, but a film with no such start may have missed as much."], "members": [{"member": "HfO2", "note": "The bare film that its change counts from is only metastable, 0.44 J/m² over one that has left the phase, in r²SCAN+rVV10. Some of its molecules are on no cation, and its levels depend on how those are turned, so they aren't compared.", "r²SCAN+rVV10": -1.05, "r²SCAN": -0.947, "PBEsol": -1.106, "LDA": -1.856, "one-shot HSE06": -0.663, "HSE06": -0.677}, {"member": "ZrO2", "note": "The bare film that its change counts from is only metastable, 0.37 J/m² over one that has left the phase, in r²SCAN+rVV10. Some of its molecules are on no cation, and its levels depend on how those are turned, so they aren't compared.", "r²SCAN+rVV10": -1.024, "r²SCAN": -0.919, "PBEsol": -1.071, "LDA": -1.791, "one-shot HSE06": -0.648, "HSE06": -0.661}, {"member": "Hf0.5Zr0.5O2", "note": "The bare film that its change counts from is only metastable, 0.40 J/m² over one that has left the phase, in r²SCAN+rVV10. Some of its molecules are on no cation, and its levels depend on how those are turned, so they aren't compared.", "r²SCAN+rVV10": -1.038, "r²SCAN": -0.933, "PBEsol": -1.089, "LDA": -1.825, "one-shot HSE06": -0.657, "HSE06": -0.67}], "agreement": {"margin": 0.02, "all methods": {"on_each_member's_sign": {"agree": 3, "disagree": 0}, "on_each_pair's_order": {"agree": 0, "disagree": 0, "too_close_to_tell": 3}}, "r²SCAN against r²SCAN+rVV10": {"on_each_member's_sign": {"agree": 3, "disagree": 0}, "on_each_pair's_order": {"agree": 1, "disagree": 0, "too_close_to_tell": 2}, "mean_difference": 0.104, "mean_absolute_difference_as_percent_of_the_mean_size": 10.1, "mean_absolute_difference_in_changes_between_members_as_percent_of_their_mean_size": null}, "PBEsol against r²SCAN+rVV10": {"on_each_member's_sign": {"agree": 3, "disagree": 0}, "on_each_pair's_order": {"agree": 1, "disagree": 0, "too_close_to_tell": 2}, "mean_difference": -0.0513, "mean_absolute_difference_as_percent_of_the_mean_size": 4.9, "mean_absolute_difference_in_changes_between_members_as_percent_of_their_mean_size": null}, "LDA against r²SCAN+rVV10": {"on_each_member's_sign": {"agree": 3, "disagree": 0}, "on_each_pair's_order": {"agree": 1, "disagree": 0, "too_close_to_tell": 2}, "mean_difference": -0.787, "mean_absolute_difference_as_percent_of_the_mean_size": 75.8, "mean_absolute_difference_in_changes_between_members_as_percent_of_their_mean_size": null}, "one-shot HSE06 against r²SCAN+rVV10": {"on_each_member's_sign": {"agree": 3, "disagree": 0}, "on_each_pair's_order": {"agree": 0, "disagree": 0, "too_close_to_tell": 3}, "mean_difference": 0.381, "mean_absolute_difference_as_percent_of_the_mean_size": 36.8, "mean_absolute_difference_in_changes_between_members_as_percent_of_their_mean_size": null}, "HSE06 against r²SCAN+rVV10": {"on_each_member's_sign": {"agree": 3, "disagree": 0}, "on_each_pair's_order": {"agree": 0, "disagree": 0, "too_close_to_tell": 3}, "mean_difference": 0.368, "mean_absolute_difference_as_percent_of_the_mean_size": 35.5, "mean_absolute_difference_in_changes_between_members_as_percent_of_their_mean_size": null}}}, {"quantity": "the film's energy over the compound's usual crystal, against free H2O at 0 K, in meV per cation", "methods_and_checks": ["Single points, in VASP unless another code is named, on r²SCAN+rVV10 structures that the learned potential PET-MAD searched, at 0 K with static nuclei. One-shot HSE06 is HSE06's energy and levels on r²SCAN+rVV10's orbitals, without self-consistency. r²SCAN+rVV10's adsorption energies of water, with no vibrations, against 10 heats measured on oxides' powders: 39% off on average (our mark is 25%), and 10 are too large in size; the changes between them are 59% off (mark 50%), and 26 of 33 go the right way. This missed our marks. r²SCAN+rVV10's adsorption energies of water and ammonia, with no vibrations, against 6 from thermal desorption off single faces of TiO2 and MgO: 24% off on average (our mark is 25%), and 5 are too large in size; the changes between them are 40% off (mark 50%), and 6 of 6 go the right way. This met our marks. r²SCAN+rVV10's surface energies with water, against 7 measured on powders: 62% off on average (our mark is 25%), and 0 are too large in size; the changes between them are 92% off (mark 50%), and 13 of 17 go the right way. This missed our marks. A search with twice the effort, from another seed, found a lower form, by over 0.02 J/m², in 3 of 34 films with an ending or moved ions that keep their phase. The largest gain was 0.09 J/m², or 8% of their mean surface energy. The records give the forms so found, but a film with no such start may have missed as much."], "members": [{"member": "HfO2", "note": "The bare film that its change counts from is only metastable, 0.44 J/m² over one that has left the phase, in r²SCAN+rVV10. Some of its molecules are on no cation, and its levels depend on how those are turned, so they aren't compared.", "r²SCAN+rVV10": -242.8, "r²SCAN": -197.6, "PBEsol": -242.8, "LDA": -459.8, "one-shot HSE06": -109.7, "HSE06": -113.0}, {"member": "ZrO2", "note": "The bare film that its change counts from is only metastable, 0.37 J/m² over one that has left the phase, in r²SCAN+rVV10. Some of its molecules are on no cation, and its levels depend on how those are turned, so they aren't compared.", "r²SCAN+rVV10": -250.8, "r²SCAN": -206.5, "PBEsol": -246.4, "LDA": -459.5, "one-shot HSE06": -118.3, "HSE06": -121.6}, {"member": "Hf0.5Zr0.5O2", "note": "The bare film that its change counts from is only metastable, 0.40 J/m² over one that has left the phase, in r²SCAN+rVV10. Some of its molecules are on no cation, and its levels depend on how those are turned, so they aren't compared.", "r²SCAN+rVV10": -248.0, "r²SCAN": -203.3, "PBEsol": -245.7, "LDA": -460.9, "one-shot HSE06": -115.3, "HSE06": -118.6}], "agreement": {"margin": 3.0, "all methods": {"on_each_member's_sign": {"agree": 3, "disagree": 0}, "on_each_pair's_order": {"agree": 0, "disagree": 0, "too_close_to_tell": 3}}, "r²SCAN against r²SCAN+rVV10": {"on_each_member's_sign": {"agree": 3, "disagree": 0}, "on_each_pair's_order": {"agree": 2, "disagree": 0, "too_close_to_tell": 1}, "mean_difference": 44.7, "mean_absolute_difference_as_percent_of_the_mean_size": 18.1, "mean_absolute_difference_in_changes_between_members_as_percent_of_their_mean_size": 11.3}, "PBEsol against r²SCAN+rVV10": {"on_each_member's_sign": {"agree": 3, "disagree": 0}, "on_each_pair's_order": {"agree": 1, "disagree": 0, "too_close_to_tell": 2}, "mean_difference": 2.23, "mean_absolute_difference_as_percent_of_the_mean_size": 0.9, "mean_absolute_difference_in_changes_between_members_as_percent_of_their_mean_size": 55.0}, "LDA against r²SCAN+rVV10": {"on_each_member's_sign": {"agree": 3, "disagree": 0}, "on_each_pair's_order": {"agree": 0, "disagree": 0, "too_close_to_tell": 3}, "mean_difference": -213.0, "mean_absolute_difference_as_percent_of_the_mean_size": 86.1, "mean_absolute_difference_in_changes_between_members_as_percent_of_their_mean_size": 103.8}, "one-shot HSE06 against r²SCAN+rVV10": {"on_each_member's_sign": {"agree": 3, "disagree": 0}, "on_each_pair's_order": {"agree": 2, "disagree": 0, "too_close_to_tell": 1}, "mean_difference": 133.0, "mean_absolute_difference_as_percent_of_the_mean_size": 53.7, "mean_absolute_difference_in_changes_between_members_as_percent_of_their_mean_size": 7.5}, "HSE06 against r²SCAN+rVV10": {"on_each_member's_sign": {"agree": 3, "disagree": 0}, "on_each_pair's_order": {"agree": 2, "disagree": 0, "too_close_to_tell": 1}, "mean_difference": 129.0, "mean_absolute_difference_as_percent_of_the_mean_size": 52.4, "mean_absolute_difference_in_changes_between_members_as_percent_of_their_mean_size": 7.5}}}, {"quantity": "the energy of the change from the bare film, against free H2O at 0 K, in eV for each (H2O taken up)", "methods_and_checks": ["Single points, in VASP unless another code is named, on r²SCAN+rVV10 structures that the learned potential PET-MAD searched, at 0 K with static nuclei. One-shot HSE06 is HSE06's energy and levels on r²SCAN+rVV10's orbitals, without self-consistency. r²SCAN+rVV10's adsorption energies of water, with no vibrations, against 10 heats measured on oxides' powders: 39% off on average (our mark is 25%), and 10 are too large in size; the changes between them are 59% off (mark 50%), and 26 of 33 go the right way. This missed our marks. r²SCAN+rVV10's adsorption energies of water and ammonia, with no vibrations, against 6 from thermal desorption off single faces of TiO2 and MgO: 24% off on average (our mark is 25%), and 5 are too large in size; the changes between them are 40% off (mark 50%), and 6 of 6 go the right way. This met our marks. r²SCAN+rVV10's surface energies with water, against 7 measured on powders: 62% off on average (our mark is 25%), and 0 are too large in size; the changes between them are 92% off (mark 50%), and 13 of 17 go the right way. This missed our marks. A search with twice the effort, from another seed, found a lower form, by over 0.02 J/m², in 3 of 34 films with an ending or moved ions that keep their phase. The largest gain was 0.09 J/m², or 8% of their mean surface energy. The records give the forms so found, but a film with no such start may have missed as much."], "members": [{"member": "HfO2", "note": "The bare film that its change counts from is only metastable, 0.44 J/m² over one that has left the phase, in r²SCAN+rVV10. Some of its molecules are on no cation, and its levels depend on how those are turned, so they aren't compared.", "r²SCAN+rVV10": -1.388, "r²SCAN": -1.243, "PBEsol": -1.241, "LDA": -1.638, "one-shot HSE06": -1.067, "HSE06": -1.07}, {"member": "ZrO2", "note": "The bare film that its change counts from is only metastable, 0.37 J/m² over one that has left the phase, in r²SCAN+rVV10. Some of its molecules are on no cation, and its levels depend on how those are turned, so they aren't compared.", "r²SCAN+rVV10": -1.304, "r²SCAN": -1.164, "PBEsol": -1.163, "LDA": -1.557, "one-shot HSE06": -1.002, "HSE06": -1.007}, {"member": "Hf0.5Zr0.5O2", "note": "The bare film that its change counts from is only metastable, 0.40 J/m² over one that has left the phase, in r²SCAN+rVV10. Some of its molecules are on no cation, and its levels depend on how those are turned, so they aren't compared.", "r²SCAN+rVV10": -1.342, "r²SCAN": -1.2, "PBEsol": -1.199, "LDA": -1.595, "one-shot HSE06": -1.032, "HSE06": -1.036}], "agreement": {"margin": 0.03, "all methods": {"on_each_member's_sign": {"agree": 3, "disagree": 0}, "on_each_pair's_order": {"agree": 2, "disagree": 0, "too_close_to_tell": 1}}, "r²SCAN against r²SCAN+rVV10": {"on_each_member's_sign": {"agree": 3, "disagree": 0}, "on_each_pair's_order": {"agree": 3, "disagree": 0}, "mean_difference": 0.142, "mean_absolute_difference_as_percent_of_the_mean_size": 10.6, "mean_absolute_difference_in_changes_between_members_as_percent_of_their_mean_size": 6.0}, "PBEsol against r²SCAN+rVV10": {"on_each_member's_sign": {"agree": 3, "disagree": 0}, "on_each_pair's_order": {"agree": 3, "disagree": 0}, "mean_difference": 0.144, "mean_absolute_difference_as_percent_of_the_mean_size": 10.7, "mean_absolute_difference_in_changes_between_members_as_percent_of_their_mean_size": 7.1}, "LDA against r²SCAN+rVV10": {"on_each_member's_sign": {"agree": 3, "disagree": 0}, "on_each_pair's_order": {"agree": 3, "disagree": 0}, "mean_difference": -0.252, "mean_absolute_difference_as_percent_of_the_mean_size": 18.7, "mean_absolute_difference_in_changes_between_members_as_percent_of_their_mean_size": 3.6}, "one-shot HSE06 against r²SCAN+rVV10": {"on_each_member's_sign": {"agree": 3, "disagree": 0}, "on_each_pair's_order": {"agree": 2, "disagree": 0, "too_close_to_tell": 1}, "mean_difference": 0.311, "mean_absolute_difference_as_percent_of_the_mean_size": 23.1, "mean_absolute_difference_in_changes_between_members_as_percent_of_their_mean_size": 22.6}, "HSE06 against r²SCAN+rVV10": {"on_each_member's_sign": {"agree": 3, "disagree": 0}, "on_each_pair's_order": {"agree": 2, "disagree": 0, "too_close_to_tell": 1}, "mean_difference": 0.307, "mean_absolute_difference_as_percent_of_the_mean_size": 22.8, "mean_absolute_difference_in_changes_between_members_as_percent_of_their_mean_size": 25.0}}}, {"quantity": "the mean surface stress, in N/m", "methods_and_checks": ["Single points, in VASP unless another code is named, on r²SCAN+rVV10 structures that the learned potential PET-MAD searched, at 0 K with static nuclei. One-shot HSE06 is HSE06's energy and levels on r²SCAN+rVV10's orbitals, without self-consistency. It hasn't been checked against measurements. A search with twice the effort, from another seed, found a lower form, by over 0.02 J/m², in 3 of 34 films with an ending or moved ions that keep their phase. The largest gain was 0.09 J/m², or 8% of their mean surface energy. The records give the forms so found, but a film with no such start may have missed as much."], "members": [{"member": "HfO2", "note": "The bare film that its change counts from is only metastable, 0.44 J/m² over one that has left the phase, in r²SCAN+rVV10. Some of its molecules are on no cation, and its levels depend on how those are turned, so they aren't compared.", "r²SCAN+rVV10": -2.43}, {"member": "ZrO2", "note": "The bare film that its change counts from is only metastable, 0.37 J/m² over one that has left the phase, in r²SCAN+rVV10. Some of its molecules are on no cation, and its levels depend on how those are turned, so they aren't compared.", "r²SCAN+rVV10": -1.99}, {"member": "Hf0.5Zr0.5O2", "note": "The bare film that its change counts from is only metastable, 0.40 J/m² over one that has left the phase, in r²SCAN+rVV10. Some of its molecules are on no cation, and its levels depend on how those are turned, so they aren't compared.", "r²SCAN+rVV10": -2.23}]}, {"quantity": "the polar shift in the film's middle, as a percentage of the crystal's", "methods_and_checks": ["Single points, in VASP unless another code is named, on r²SCAN+rVV10 structures that the learned potential PET-MAD searched, at 0 K with static nuclei. One-shot HSE06 is HSE06's energy and levels on r²SCAN+rVV10's orbitals, without self-consistency. It hasn't been checked against measurements. A search with twice the effort, from another seed, found a lower form, by over 0.02 J/m², in 3 of 34 films with an ending or moved ions that keep their phase. The largest gain was 0.09 J/m², or 8% of their mean surface energy. The records give the forms so found, but a film with no such start may have missed as much. With hydrogen on the faces, the levels depend on which of several nearly tied arrangements is lowest. In 33 of our first 94 watered films with several forms, those within 0.1 eV of each other differed by over 0.5 eV in the vacuum's step, and by up to 1.9 eV, or 30% of an ionisation energy."], "members": [{"member": "HfO2", "note": "The bare film that its change counts from is only metastable, 0.44 J/m² over one that has left the phase, in r²SCAN+rVV10. Some of its molecules are on no cation, and its levels depend on how those are turned, so they aren't compared.", "r²SCAN+rVV10": 104.0}, {"member": "ZrO2", "note": "The bare film that its change counts from is only metastable, 0.37 J/m² over one that has left the phase, in r²SCAN+rVV10. Some of its molecules are on no cation, and its levels depend on how those are turned, so they aren't compared.", "r²SCAN+rVV10": 105.0}, {"member": "Hf0.5Zr0.5O2", "note": "The bare film that its change counts from is only metastable, 0.40 J/m² over one that has left the phase, in r²SCAN+rVV10. Some of its molecules are on no cation, and its levels depend on how those are turned, so they aren't compared.", "r²SCAN+rVV10": 104.0}]}]}